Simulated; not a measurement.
{"formula": "FeSeS", "space_group": "Pmn2_1", "property": "lattice thermal conductivity", "of": {"temperature_K": 300}, "method": {"name": "the phonons' Boltzmann equation with three-phonon, four-phonon and isotope scattering, and wave-like tunnelling between branches, on forces from r²SCAN", "program": "The DFT code, phono3py 4.13 and FourPhonon 1.3, with our own scripts for the force constants", "known_error": "In our test of r²SCAN near 300 K on 44 crystals that are bonded in three dimensions, it lay typically 13% above single crystals' measured values and 50% above polycrystals', and one in ten was off by a factor of 2."}, "notes": ["Se and S are ordered here on sites with like surroundings, over which a real sample may mix them at random. The conductivity is the ordered model's. Scattering by disorder is left out, so the disordered alloy's may be several times lower, above all where it mixes unlike masses.", "The conductivity is a mean over directions, for the perfect lattice as it is at 0 K, whether or not that survives to this temperature.", "The force constants were fitted to the forces in 244 randomly displaced supercells, with Born charges found by perturbation theory with r²SCAN.", "The strongest bonds set the cubic forces' share, which says little of a loosely held atom.", "The carriers' medians are weighted by the heat that each mode carries, and that of the free path needn't be the product of the other two. These medians follow whichever modes still carry the heat, so more scattering can raise them.", "Branches are counted from the lowest at each wavevector.", "The phonons' mesh has 2,431 wavevectors, and a listed mode's share of the heat is that of all its equivalent wavevectors together. The modes nearest Γ also stand for the longer waves that the mesh misses, so their shares, and those of the lowest frequencies, depend on the mesh.", "The grains' walls are taken to scatter every phonon. The values by axis within one grain include tunnelling.", "Wavevectors q are in the reciprocal axes of the conventional cell."], "values": {"conductivity_W_per_m_K": 29, "conductivity_by_axis_W_per_m_K": {"a": 34, "b": 25, "c": 27}, "isotopically_pure_conductivity_W_per_m_K": 32, "conductivity_in_100_nm_grains_W_per_m_K": 17, "conductivity_by_axis_within_one_100_nm_grain_W_per_m_K": {"a": 21, "b": 14, "c": 16}, "frequency_below_which_heat_is_carried_in_100_nm_grains_cm-1": {"50%": 139, "90%": 256}, "percent_of_heat_by_the_lowest_three_branches_in_100_nm_grains": 68, "lattice_thermal_diffusivity_mm2_per_s": 12, "isochoric_heat_capacity_MJ_per_m3_K": 2.4, "heat_carriers": {"median_free_path_nm": 62, "median_speed_km_per_s": 3.6, "median_lifetime_ps": 16, "percent_of_heat_capacity_that_carries_half_the_heat": 3.2}, "frequency_below_which_heat_is_carried_cm-1": {"50%": 118, "90%": 237}, "percent_of_heat_by_frequency_cm-1": {"0 to 50": 13, "50 to 100": 26, "100 to 150": 33, "150 to 200": 14, "200 to 250": 8, "250 to 300": 5, "over 300": 2}, "percent_of_heat_by_branch": {"1": 31, "2": 22, "3": 25, "4": 5, "5": 4, "6": 3, "7 to 18": 11}, "modes_that_carry_the_most_heat": [{"branch": 3, "at": "q = (0, 1/13, 0)", "equivalent_wavevectors": 2, "frequency_cm-1": 38, "speed_km_per_s": 6.7, "lifetime_ps": 140, "percent_of_heat": 1.5}, {"branch": 3, "at": "q = (1/17, 0, 0)", "equivalent_wavevectors": 2, "frequency_cm-1": 37, "speed_km_per_s": 6.5, "lifetime_ps": 110, "percent_of_heat": 1.2}, {"branch": 3, "at": "q = (1/17, 0, 1/11)", "equivalent_wavevectors": 4, "frequency_cm-1": 51, "speed_km_per_s": 6.6, "lifetime_ps": 68, "percent_of_heat": 1.2}, {"branch": 1, "at": "q = (1/17, 1/13, 1/11)", "equivalent_wavevectors": 8, "frequency_cm-1": 38, "speed_km_per_s": 3.9, "lifetime_ps": 95, "percent_of_heat": 1.1}, {"branch": 1, "at": "q = (0, 0, 1/11)", "equivalent_wavevectors": 2, "frequency_cm-1": 20, "speed_km_per_s": 3.8, "lifetime_ps": 320, "percent_of_heat": 1.1}, {"branch": 1, "at": "q = (1/17, 1/13, 0)", "equivalent_wavevectors": 4, "frequency_cm-1": 30, "speed_km_per_s": 3.8, "lifetime_ps": 160, "percent_of_heat": 1.1}, {"branch": 3, "at": "q = (1/17, 1/13, 1/11)", "equivalent_wavevectors": 8, "frequency_cm-1": 65, "speed_km_per_s": 6.6, "lifetime_ps": 27, "percent_of_heat": 0.9}, {"branch": 1, "at": "q = (1/17, 0, 0)", "equivalent_wavevectors": 2, "frequency_cm-1": 22, "speed_km_per_s": 3.9, "lifetime_ps": 220, "percent_of_heat": 0.8}], "heat_capacity_weighted_anharmonic_linewidth_percent_of_frequency": 0.24, "cubic_forces_at_classical_thermal_displacements_percent_of_harmonic": 10, "four_phonon_percent_of_heat_carrying_phonons_scattering": 4, "tunnelling_percent_of_conductivity": 0}, "structure": {"cell": {"a": 3.482, "b": 4.615, "c": 5.583}, "sites": [["Fe", "2a", 0, 0.2353, 0], ["Se", "2a", 0, 0.4583, 0.3757], ["S", "2a", 0, 0.0419, 0.6297]], "relaxed_in": "r²SCAN", "starting_structure": "a calculated one from the Open Quantum Materials Database"}, "ground_state": {"method": "r²SCAN", "program": "dft", "energy_above_hull_meV_per_atom": 33, "magnetic_order": "none"}, "notes_on_the_results": {"notes": ["The conductivity would be 5% higher without four-phonon scattering, and 2% lower in the relaxation-time approximation.", "Our own correction for the longest sound waves, which phono3py's mesh samples poorly, gives 6% of the conductivity.", "By the fitted force constants, the lowest optical mode at Γ is 166 cm⁻¹, moving the atoms mostly along a, with 61% of its kinetic energy on Se and 37% on Fe; and the lowest mode of the waves that double the cell, at q = (0, 0, 1/2), is 108 cm⁻¹, moving the atoms mostly along a, with 52% of its kinetic energy on Se, 35% on Fe and 13% on S. A mode can be low because its atoms are heavy, so these shares needn't show which atom is held most loosely.", "A separate calculation of its harmonic spectrum, by frozen waves, found no imaginary mode at its own wavevectors.", "The remaining notes are on the crystal's structure and ground state.", "Another structure of this formula, one from Alexandria in space group P2_1/c, lies 7 meV per atom below the crystal.", "At its size, the gap in r²SCAN is typically 20 to 40% too narrow, by our tests, and can be under half the real one."]}, "run_times": {"this_property": ["Drawing of randomly displaced supercells: 1 s on 4 vCPUs (Intel Xeon).", "r²SCAN single point, 244 runs: from 10 s (18 atoms, 18 k-points) to 91 s (24 atoms, 24 k-points) on 4 vCPUs (Intel Xeon), summing to 2.0 h.", "r²SCAN single point, 4 runs (30 atoms): from 12 s (24 k-points) to 25 s (40 k-points) on 16 vCPUs (Intel Xeon), summing to 75 s.", "r²SCAN DFPT permittivity and Born charges with their ground state (6 atoms, 240 k-points, further k-points of its own for the field's response): 11 s on 16 vCPUs (Intel Xeon).", "phono3py and FourPhonon, phonon Boltzmann transport with three-phonon scattering and randomly sampled four-phonon processes, after a fit of force constants to given forces (6 atoms, 2,431 three-phonon q-points): 6.3 min on 16 vCPUs (AMD EPYC).", "Together these used 10 vCPU-hours."]}}